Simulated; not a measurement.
{"formula": "Au7P10I", "space_group": "P-31m", "property": "electric field gradients and quadrupole couplings", "method": {"name": "r²SCAN", "program": "dft", "known_error": "These runs use's own PAW data, which differ from the ground state's."}, "notes": ["The gradients are for atoms at rest. Vzz is the tensor's principal value of largest size. A coupling is the size of eQVzz/h, for the isotope's tabulated quadrupole moment Q (Stone, IAEA, INDC(NDS)-0833, 2021). A site's number counts its element's sites in the structure's order.", "Spin–orbit coupling is left out, which can move the gradients at and beside Au and I. In our tests it moved some heavy elements' by next to nothing, and Bi's in Bi₂Se₃ by over half.", "The remaining notes are on the crystal's structure and ground state.", "With spin–orbit coupling a gap in r²SCAN is usually too narrow, so it needn't be nearer the real one than the gap without."], "caution": "The crystal's structure or ground state is in some doubt; see the notes after the results.", "values": {"sites": {"Au1": {"Vzz_1e21_V_per_m2": -53.9, "asymmetry": 0.0, "Vzz_axis": "along c (towards a neighbouring P)", "isotope": "197Au", "quadrupole_coupling_size_MHz": 713, "highest_NQR_line_MHz": 356}, "Au2": {"Vzz_1e21_V_per_m2": 44.0, "asymmetry": 0.0, "Vzz_axis": "along c", "isotope": "197Au", "quadrupole_coupling_size_MHz": 582, "highest_NQR_line_MHz": 291}, "Au3": {"Vzz_1e21_V_per_m2": -52.8, "asymmetry": 0.1, "Vzz_axis": "towards a neighbouring P", "isotope": "197Au", "quadrupole_coupling_size_MHz": 699, "highest_NQR_line_MHz": 350}, "P1": {"Vzz_1e21_V_per_m2": -6.81, "asymmetry": 0.0}, "P2": {"Vzz_1e21_V_per_m2": -9.06, "asymmetry": 0.64}, "I": {"Vzz_1e21_V_per_m2": 13.5, "asymmetry": 0.0, "isotope": "127I", "quadrupole_coupling_size_MHz": 225, "highest_NQR_line_MHz": 67.5}}}, "structure": {"cell": {"a": 6.236, "c": 11.148}, "sites": [["Au", "2c", "1/3", "2/3", 0], ["Au", "2e", 0, 0, 0.2782], ["Au", "3g", 0.5, 0, 0.5], ["P", "4h", "1/3", "2/3", 0.2079], ["P", "6k", 0.375, 0, 0.301], ["I", "1a", 0, 0, 0]], "relaxed_in": "r²SCAN", "starting_structure": "a measured one from the Crystallography Open Database"}, "ground_state": {"method": "r²SCAN", "program": "dft", "energy_above_hull_meV_per_atom": 0, "magnetic_order": "none"}, "notes_on_the_results": {"notes": ["By Löwdin's projections in the DFT code, Au1's d orbitals hold 9.69 electrons, and dxy + dx²−y² − (dxz + dyz)/2 − dz² is +0.21, with z along the axis of Vzz; Au2's d orbitals hold 9.65 electrons, and dxy + dx²−y² − (dxz + dyz)/2 − dz² is −0.12, with z along the axis of Vzz; Au3's d orbitals hold 9.67 electrons, and dxy + dx²−y² − (dxz + dyz)/2 − dz² is +0.21, with z along the axis of Vzz. These counts move charge from anions to cations, so they compare only between sites with like neighbours, and to about 0.03 electron. A positive imbalance makes Vzz more positive, but uneven p orbitals, which aren't counted, often outweigh it.", "The gradient at Au1, Au2 and Au3 is less sure than the known error says. Those of linear gold(I) were 11 to 38% too small, and those of square-planar gold(III) up to 1.9 mm/s off, most of all where the measured one is near zero.", "The remaining notes are on the crystal's structure and ground state.", "In our tests on compounds of Rh, Ir, Pd, Pt or Au with oxygen or a halogen, so narrow a gap in r²SCAN was typically 45 to 65% narrower than HSE06's, which may itself be too wide."]}, "run_times": {"this_property": ["r²SCAN single point with electric field gradients (18 atoms, 144 k-points): 53 s on 4 vCPUs (Intel Xeon).", "r²SCAN single point (18 atoms, 144 k-points): 33 s on 4 vCPUs (AMD EPYC).", "Together these used 5.7 vCPU-minutes."]}}